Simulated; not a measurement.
{"material": "amorphous SiO₂/largely crystalline HfO₂ with an oxide layer of 50% Nb and 50% Sc", "family": "dipole layers between amorphous silica and largely crystalline hafnia", "design": {"dopant": "Sc", "codopant": "Nb", "share": 50}, "added_cations_1e14_per_cm2": {"Nb": 3.63, "Sc": 3.63}, "method": "Learned potentials made this structure. NEP89 quenched the two films, and PET-MAD relaxed them, and then, with every mass set to 25 u, melted the middle of the stack at 5000 K, held it at 3200 K for 4.5 ps, cooled it to 1400 K in 9 ps and then to 100 K, and relaxed it. r²SCAN at 500 eV (PAW, Γ point, dipole correction) then relaxed it for up to 12 steps, towards 0.12 eV/Å. Atoms tagged 0 stayed where the potentials put them, and those tagged 2 moved as one body. The undoped stacks' and crystalline oxides' values were calculated beforehand in the DFT code, with the same PAW files. A threshold shift is the vacuum step of a blank, which is the same stack with a layer of HfO₂, less this stack's.", "check_against_measurements": "This method missed its check: for six elements, differences between mean shifts were 0.32 V off, where 0.25 was allowed and predicting no change gives 0.44. That supports a large change's direction, and not its size. The other quantities are unchecked. No measured shift was compared for Nb. Measured with Sc alone, in other stacks: −0.05 V for a whole film of its oxide, with fixed charge taken out (Adachi et al., ECS Transactions 11(4), 157, 2007).", "limits": "There is no silicon channel, gate metal or fixed charge, and the layer was put at the interface by hand. The potentials have no explicit long-range electrostatics. PET-MAD's energies favour large dipoles more than r²SCAN's do, so it probably exaggerates differences between layers. The slab's free faces can set its gap. The melt's height is fixed by an assumed volume for each oxide, which the added thickness mostly repeats.", "note": "This is one small glass. Its step scatters from glass to glass by 0.6 to 1.2 V, depending on the layer, so only the mean of many is a prediction. A state's shares are as the DFT code divides it among the atoms, and another division would give other shares.", "zero_of_the_shifts": "The blank only adds HfO₂ to HfO₂, which should shift nothing, yet its vacuum step lies 0.26 ± 0.05 V from that of the stack with no layer, for an unknown cause. So the zero of these shifts is unsure by about that much, and those from the blank were mostly more negative than the measured ones. This layer's mean shift is negative from the blank and positive from the stack with no layer, so the calculation doesn't show which way it moves a threshold.", "threshold_shift_of_all_cells_V": {"mean": -0.1, "standard_error": 0.065, "cells": 128, "mean_from_the_stack_with_no_layer": 0.164}, "r2SCAN": {"vacuum_step_hafnia_less_silica_eV": -1.816, "slab_gap_eV": 3.431, "highest_filled_state_shares": {"O": 0.94, "Si": 0.0, "Hf": 0.06, "Nb": 0.0, "Sc": 0.0}, "lowest_empty_state_shares": {"O": 0.32, "Si": 0.0, "Hf": 0.02, "Nb": 0.62, "Sc": 0.03}, "threshold_shift_V": 0.79, "largest_force_left_eV_per_angstrom": 0.096, "dopants": {"Nb": {"effective_coordination_number": 4.69, "oxygen_bond_angstrom": 1.905, "share_of_its_oxygens_on_Si": 0.39, "share_of_its_oxygens_on_Hf": 0.28}, "Sc": {"effective_coordination_number": 4.86, "oxygen_bond_angstrom": 2.079, "share_of_its_oxygens_on_Si": 0.24, "share_of_its_oxygens_on_Hf": 0.71}}, "Si_O_Si_bridges": 42, "oxygens_on_one_Si": 14, "O_O_bonds": 0}, "structure_from_the_learned_potentials": {"cell_angstrom": [10.5, 10.5, 29.0], "elements": "O Si O Si O O O O O O Si O Si O O O O Si O Si O O O Si O O Si O O O O Si Si Si O O Si O Si O O O O O O O Si Si Si O Si O Si Si O Si O O O O Si O Si Si O O O O O O Si O O Hf O O O O O O O Hf O O Hf O O Hf Hf Hf Hf O O O O O Hf O O O O O Hf O Hf Hf Hf O Hf O Hf Hf O O O Hf O Hf Hf O O O O Hf O O O O O O Hf O O Hf O O Hf O O Hf Hf O O O O Nb Sc O O O O O O Sc O O Sc O O O Nb Sc O Nb Nb O O O", "tags": "100011000101101101011011100110011111000111001110001001111000010000000100112112122211122211122211212112212121122112112112212212222112221121122211111111111111111111111111", "positions_angstrom": [[0.728, 1.081, 13.077], [8.499, 0.38, 6.296], [6.005, 5.307, 7.888], [9.253, 5.872, 6.831], [6.971, 9.965, 11.709], [6.95, 3.729, 9.812], [2.183, 1.842, 8.077], [8.112, 10.235, 7.739], [0.698, 2.908, 6.157], [6.134, 9.078, 9.285], [9.8, 2.844, 7.004], [8.897, 5.926, 10.605], [1.028, 1.93, 9.22], [5.594, 0.103, 7.27], [2.594, 5.504, 18.249], [6.908, 2.097, 11.917], [1.512, 9.627, 7.746], [6.875, 8.698, 10.667], [10.091, 1.973, 8.34], [9.341, 7.164, 9.679], [4.245, 3.982, 9.43], [7.318, 10.379, 5.284], [6.957, 0.986, 9.6], [2.87, 4.182, 10.273], [9.15, 0.841, 11.265], [7.854, 5.862, 5.999], [1.434, 7.113, 5.982], [0.149, 9.284, 12.237], [2.784, 8.266, 9.71], [1.994, 0.681, 5.716], [9.397, 4.352, 7.37], [1.9, 7.159, 10.524], [0.156, 0.408, 11.735], [1.031, 4.467, 18.564], [1.539, 3.296, 9.961], [6.034, 7.62, 11.508], [5.011, 2.874, 6.081], [5.503, 6.865, 5.781], [4.252, 7.87, 5.789], [8.4, 8.367, 10.228], [7.836, 6.602, 16.13], [0.983, 0.758, 10.351], [9.069, 6.907, 8.095], [4.816, 9.271, 5.073], [0.38, 7.457, 10.026], [2.398, 5.704, 10.076], [7.086, 3.637, 11.446], [2.5, 8.381, 8.137], [2.096, 2.129, 6.472], [8.59, 2.023, 6.274], [6.329, 7.194, 13.046], [5.71, 4.23, 5.5], [5.738, 3.947, 8.765], [8.902, 5.656, 12.21], [8.488, 4.083, 12.153], [7.555, 0.865, 11.116], [10.25, 6.169, 12.937], [1.685, 7.072, 7.602], [0.053, 6.23, 5.863], [9.991, 10.393, 5.99], [1.025, 9.971, 6.216], [3.299, 3.908, 11.81], [6.66, 10.376, 8.452], [6.28, 5.552, 6.288], [3.852, 8.416, 7.256], [5.303, 1.534, 5.199], [3.381, 3.003, 6.047], [5.571, 2.79, 7.626], [1.128, 8.597, 5.387], [9.869, 8.45, 14.716], [5.718, 0.02, 5.647], [2.946, 6.941, 5.296], [3.818, 3.755, 16.604], [8.093, 9.474, 18.594], [6.356, 9.272, 22.107], [8.174, 7.976, 19.942], [1.131, 5.343, 20.205], [6.354, 4.026, 22.108], [6.469, 8.408, 14.146], [8.107, 3.699, 23.919], [8.106, 8.951, 23.92], [4.604, 5.14, 22.402], [1.176, 0.402, 20.156], [7.929, 2.705, 19.679], [9.605, 1.736, 19.862], [9.855, 9.274, 22.104], [1.113, 1.257, 23.867], [8.105, 10.388, 22.394], [5.987, 7.118, 16.519], [3.036, 1.526, 19.931], [4.455, 4.158, 18.567], [9.858, 1.299, 21.913], [4.607, 1.257, 23.866], [2.852, 4.027, 22.109], [9.688, 0.322, 18.434], [3.625, 1.349, 15.695], [4.606, 10.387, 22.395], [6.326, 0.967, 15.252], [1.103, 3.697, 23.927], [1.049, 0.295, 16.554], [9.898, 8.298, 17.994], [6.355, 6.55, 21.917], [2.855, 7.803, 23.498], [8.091, 5.523, 20.233], [2.855, 2.55, 23.494], [2.426, 5.265, 16.028], [9.856, 2.553, 23.495], [1.236, 6.817, 15.495], [0.986, 9.706, 18.445], [1.101, 8.95, 23.921], [1.105, 5.138, 22.401], [9.832, 6.758, 19.757], [0.154, 3.193, 19.163], [2.858, 1.304, 21.907], [8.01, 0.177, 20.314], [2.724, 6.914, 19.774], [4.601, 3.697, 23.922], [6.418, 6.628, 19.786], [4.623, 9.438, 18.46], [9.858, 4.022, 22.108], [8.098, 1.26, 23.864], [4.83, 8.966, 16.464], [1.111, 6.51, 23.871], [1.104, 10.39, 22.394], [4.474, 7.944, 19.816], [2.86, 6.553, 21.914], [2.854, 9.278, 22.112], [9.855, 6.549, 21.917], [8.107, 6.509, 23.872], [5.804, 5.653, 17.999], [6.365, 1.572, 19.753], [6.354, 1.3, 21.908], [4.606, 8.947, 23.92], [6.356, 7.801, 23.499], [10.391, 5.699, 18.093], [7.91, 9.426, 16.498], [9.856, 7.806, 23.496], [4.588, 5.424, 20.249], [1.043, 8.041, 19.95], [6.353, 2.552, 23.492], [8.107, 5.139, 22.399], [4.606, 6.507, 23.876], [1.942, 9.059, 14.329], [4.722, 2.751, 20.061], [2.559, 3.104, 18.798], [0.715, 7.853, 13.413], [2.183, 2.013, 16.921], [5.318, 3.461, 14.385], [4.581, 0.157, 20.265], [7.736, 6.434, 13.028], [5.04, 6.373, 13.589], [3.018, 0.459, 18.23], [5.743, 2.645, 17.718], [0.332, 10.462, 14.662], [1.168, 3.865, 16.888], [2.616, 8.43, 17.948], [2.993, 8.326, 15.914], [4.0, 6.581, 16.052], [5.891, 4.546, 11.971], [2.803, 4.693, 14.214], [5.136, 2.327, 15.906], [9.715, 7.095, 16.324], [2.078, 7.318, 12.114], [7.417, 9.994, 14.871], [4.386, 4.596, 13.196], [6.335, 0.112, 18.353], [8.854, 0.362, 14.255], [6.409, 8.084, 18.252]]}, "structure_after_r2SCAN": {"cell_angstrom": [10.5, 10.5, 29.0], "elements": "O Si O Si O O O O O O Si O Si O O O O Si O Si O O O Si O O Si O O O O Si Si Si O O Si O Si O O O O O O O Si Si Si O Si O Si Si O Si O O O O Si O Si Si O O O O O O Si O O Hf O O O O O O O Hf O O Hf O O Hf Hf Hf Hf O O O O O Hf O O O O O Hf O Hf Hf Hf O Hf O Hf Hf O O O Hf O Hf Hf O O O O Hf O O O O O O Hf O O Hf O O Hf O O Hf Hf O O O O Nb Sc O O O O O O Sc O O Sc O O O Nb Sc O Nb Nb O O O", "tags": "100011000101101101011011100110011111000111001110001001111000010000000100112112122211122211122211212112212121122112112112212212222112221121122211111111111111111111111111", "positions_angstrom": [[0.422, 1.272, 13.039], [8.499, 0.38, 6.296], [6.005, 5.307, 7.888], [9.253, 5.872, 6.831], [6.943, 9.989, 11.683], [6.885, 3.746, 9.873], [2.183, 1.842, 8.077], [8.112, 10.235, 7.739], [0.698, 2.908, 6.157], [6.138, 9.07, 9.258], [9.8, 2.844, 7.004], [8.741, 5.909, 10.602], [1.017, 1.998, 9.198], [5.594, 0.103, 7.27], [1.945, 5.738, 18.059], [6.732, 2.102, 11.928], [1.512, 9.627, 7.746], [6.838, 8.703, 10.657], [10.091, 1.973, 8.34], [9.278, 7.13, 9.69], [4.217, 4.041, 9.389], [7.318, 10.379, 5.284], [6.832, 1.021, 9.575], [2.856, 4.197, 10.256], [9.026, 1.027, 11.109], [7.854, 5.862, 5.999], [1.434, 7.113, 5.982], [-0.13, 9.46, 12.141], [2.722, 8.278, 9.724], [1.994, 0.681, 5.716], [9.397, 4.352, 7.37], [1.842, 7.219, 10.605], [-0.015, 0.57, 11.67], [0.391, 4.734, 18.344], [1.483, 3.438, 9.821], [5.91, 7.658, 11.448], [5.011, 2.874, 6.081], [5.503, 6.865, 5.781], [4.252, 7.87, 5.789], [8.366, 8.352, 10.25], [7.272, 6.818, 16.061], [0.956, 0.889, 10.383], [9.069, 6.907, 8.095], [4.816, 9.271, 5.073], [0.325, 7.36, 10.046], [2.485, 5.766, 10.354], [6.914, 3.658, 11.511], [2.5, 8.381, 8.137], [2.096, 2.129, 6.472], [8.59, 2.023, 6.274], [6.101, 7.247, 13.007], [5.71, 4.23, 5.5], [5.738, 3.947, 8.765], [8.687, 5.707, 12.217], [8.29, 4.134, 12.25], [7.433, 0.927, 11.081], [10.025, 6.27, 12.917], [1.685, 7.072, 7.602], [0.053, 6.23, 5.863], [9.991, 10.393, 5.99], [1.025, 9.971, 6.216], [3.233, 3.688, 11.756], [6.66, 10.376, 8.452], [6.28, 5.552, 6.288], [3.852, 8.416, 7.256], [5.303, 1.534, 5.199], [3.381, 3.003, 6.047], [5.571, 2.79, 7.626], [1.128, 8.597, 5.387], [9.396, 8.64, 14.557], [5.718, 0.02, 5.647], [2.946, 6.941, 5.296], [3.206, 3.887, 16.468], [7.436, 9.74, 18.426], [5.656, 9.605, 21.948], [7.534, 8.264, 19.787], [0.458, 5.639, 20.028], [5.654, 4.359, 21.95], [6.11, 8.517, 14.046], [7.406, 4.032, 23.761], [7.406, 9.284, 23.761], [3.904, 5.473, 22.243], [0.496, 0.699, 20.005], [7.257, 2.989, 19.535], [8.935, 2.036, 19.69], [9.155, 9.607, 21.945], [0.412, 1.59, 23.708], [7.404, 10.722, 22.235], [5.402, 7.32, 16.373], [2.366, 1.789, 19.777], [3.792, 4.41, 18.435], [9.158, 1.632, 21.754], [3.906, 1.59, 23.708], [2.152, 4.36, 21.95], [9.026, 0.585, 18.295], [3.064, 1.489, 15.627], [3.906, 10.72, 22.236], [5.758, 1.086, 15.094], [0.403, 4.03, 23.768], [0.412, 0.545, 16.451], [9.261, 8.555, 17.836], [5.655, 6.883, 21.758], [2.154, 8.136, 23.34], [7.419, 5.813, 20.079], [2.154, 2.884, 23.335], [1.916, 5.396, 15.772], [9.155, 2.886, 23.336], [0.752, 7.01, 15.339], [0.314, 9.973, 18.315], [0.401, 9.284, 23.762], [0.405, 5.471, 22.243], [9.174, 7.031, 19.58], [-0.524, 3.486, 18.96], [2.158, 1.637, 21.748], [7.318, 0.469, 20.144], [2.059, 7.178, 19.592], [3.901, 4.03, 23.764], [5.755, 6.907, 19.629], [3.972, 9.683, 18.315], [9.158, 4.356, 21.949], [7.398, 1.594, 23.705], [4.213, 9.138, 16.334], [0.411, 6.843, 23.712], [0.404, 10.723, 22.235], [3.825, 8.211, 19.671], [2.16, 6.886, 21.756], [2.154, 9.611, 21.953], [9.155, 6.882, 21.758], [7.407, 6.842, 23.714], [5.175, 5.88, 17.877], [5.7, 1.845, 19.588], [5.653, 1.633, 21.749], [3.906, 9.28, 23.761], [5.656, 8.134, 23.34], [9.761, 5.973, 17.897], [7.354, 9.673, 16.323], [9.155, 8.139, 23.337], [3.872, 5.711, 20.088], [0.372, 8.317, 19.812], [5.653, 2.885, 23.333], [7.407, 5.472, 22.241], [3.905, 6.84, 23.718], [1.463, 9.296, 14.302], [4.04, 3.025, 19.925], [1.881, 3.357, 18.649], [0.354, 8.021, 13.349], [1.573, 2.246, 16.774], [4.925, 3.6, 14.438], [3.92, 0.433, 20.112], [7.529, 6.513, 13.036], [4.819, 6.419, 13.551], [2.361, 0.692, 18.101], [5.132, 2.87, 17.653], [-0.171, 10.651, 14.548], [0.559, 4.11, 16.68], [1.969, 8.655, 17.842], [2.406, 8.463, 15.842], [3.449, 6.723, 15.906], [5.71, 4.569, 12.007], [2.43, 4.874, 13.97], [4.603, 2.401, 15.869], [9.146, 7.308, 16.178], [1.86, 7.543, 12.184], [6.949, 10.202, 14.661], [4.111, 4.647, 13.131], [5.666, 0.363, 18.172], [8.383, 0.605, 14.088], [5.78, 8.328, 18.1]]}, "run_times": ["melt and quench of 2 cells with the learned potential PET-MAD, 64 runs (168 atoms): 2,104 to 5,550 s each on 4 vCPUs (AMD EPYC, Intel Xeon).", "r²SCAN relaxation, 128 runs (168 atoms): 101 to 1,248 s each on 16 vCPUs (AMD EPYC, Intel Xeon).", "HSE06 single point, 4 runs (168 atoms): 422 to 907 s each on 16 vCPUs (AMD EPYC, Intel Xeon)."]}